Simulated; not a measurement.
{"formula": "Nb6Pd5Au", "space_group": "Immm", "property": "relaxed structure and formation energy", "method": {"name": "r²SCAN", "program": "dft", "known_error": "On alloys and other crystals with few anions or none in our tests, it missed measured formation enthalpies by 0.05 eV per atom and volumes by 1.5% on average. Its competing phases and elements may have used any of our builds. Put on one zero, their energies agreed within 0.13 meV per atom in nine of ten, but about one magnetic run in fifty ended in another state."}, "notes": ["A learned potential took the relaxation's first steps, and DFT finished it. No distortion of lower symmetry was looked for, except any that an order of spins or orbitals brings, so the crystal may be unstable against one.", "The values with spin–orbit coupling rest on a further run, with no atom moved. All the others leave it out.", "The hull is built from a list of measured and predicted phases of these elements, in the same method. Most of those were relaxed by a learned potential and then loosely by DFT, which in a few left the potential's cell as it was.", "In our tests the cohesive energies of 22 transition metals missed by 0.4 eV per atom on average, and a compound carries its elements' errors in proportion.", "The states at the Fermi level are averaged over about 0.1 eV.", "A label such as Nb1 counts that element's sites, in the structure's order.", "The formation energy is relative to bcc Nb, fcc Pd (ferromagnetic in r²SCAN, unlike the real metal; the moments lower that metal by about 10 meV per Pd atom) and fcc Au.", "Our list of phases has no other structure of this formula, so none was compared."], "values": {"formation_energy_eV_per_atom": -0.287, "energy_above_hull_meV_per_atom": 37, "cohesive_energy_eV_per_atom": 5.5, "band_gap_eV": 0.0, "states_at_fermi_level_per_eV_per_atom": 0.63, "unenhanced_sommerfeld_coefficient_mJ_per_K2_per_mol_of_atoms": 1.49, "density_g_per_cm3": 10.94, "volume_Å3_per_atom": 16.28, "magnetic_order": "none", "formation_energy_with_spin_orbit_eV_per_atom": -0.295, "band_gap_with_spin_orbit_eV": 0.0, "states_at_fermi_level_with_spin_orbit_per_eV_per_atom": 0.64, "dimensions_of_bonding": 3, "is_polar": false, "nearest_neighbours_Å": {"Nb–Nb": 2.78, "Pd–Pd": 2.79, "Pd–Au": 2.8}, "neighbours": {"Nb1": "4 Nb at 2.81 Å, 6 Pd (2 at 2.84, 2 at 2.85 and 2 at 2.90 Å) and 2 Au at 2.90 Å [cuboctahedron]", "Nb2": "4 Nb (2 at 2.78 and 2 at 2.81 Å), 7 Pd at 2.84 to 2.88 Å and 1 Au at 2.89 Å [cuboctahedron]", "Pd1": "4 Pd at 2.81 Å and 8 Nb (4 at 2.84 and 4 at 2.87 Å) [cuboctahedron]", "Pd2": "4 Pd (2 at 2.79 and 2 at 2.81 Å) and 8 Nb (6 at 2.85 and 2 at 2.87 Å) [cuboctahedron]", "Pd3": "2 Pd at 2.79 Å, 2 Au at 2.80 Å and 8 Nb (2 at 2.84, 4 at 2.88 and 2 at 2.90 Å) [cuboctahedron]", "Au": "4 Pd at 2.80 Å and 8 Nb (4 at 2.89 and 4 at 2.90 Å) [cuboctahedron]"}, "shortest_distances_of_other_pairs_Å": {"Au–Au": 3.96}, "lowest_mixture_of_other_formulas": [{"formula": "NbPd2", "space_group": "Immm", "share_of_atoms": 0.417, "formation_energy_eV_per_atom": -0.436, "structure_is_from": "the Materials Project"}, {"formula": "Nb3PdAu", "space_group": "I4mm", "share_of_atoms": 0.417, "formation_energy_eV_per_atom": -0.244, "structure_is_by_analogy": true}, {"formula": "Nb2Pd", "space_group": "Fmmm", "share_of_atoms": 0.167, "formation_energy_eV_per_atom": -0.244, "structure_is_from": "the Materials Project"}], "energy_above_that_mixture_meV_per_atom": 37}, "structure": {"cell": {"a": 3.955, "b": 8.304, "c": 11.892}, "sites": [["Nb", "4g", 0, 0.2453, 0], ["Nb", "8l", 0, 0.2523, 0.3323], ["Pd", "2b", 0, 0.5, 0.5], ["Pd", "4i", 0, 0, 0.1676], ["Pd", "4j", 0.5, 0, 0.333], ["Au", "2c", 0.5, 0.5, 0]], "relaxed_in": "r²SCAN", "before_relaxation": {"source": "a calculated one from the Alexandria database", "space_group": "Immm", "cell": {"a": 4.007, "b": 8.352, "c": 11.95}, "sites": [["Nb", "4g", 0, 0.2452, 0], ["Nb", "8l", 0, 0.2524, 0.3319], ["Pd", "2b", 0, 0.5, 0.5], ["Pd", "4i", 0, 0, 0.1676], ["Pd", "4j", 0.5, 0, 0.333], ["Au", "2c", 0.5, 0.5, 0]]}}, "notes_on_the_results": {"notes": ["No lower state came from starting with parallel or opposed spins."]}, "run_times": {"relaxation_and_ground_state": ["The learned potential PET-MAD, first guess at the structure, which DFT may not use (12 atoms): 14 s on 4 vCPUs (AMD EPYC).", "r²SCAN single point, 10 runs (12 atoms): from 8 s (216 k-points, light settings) to 47 s (432 k-points) on 4 vCPUs, summing to 4.8 min.", "r²SCAN single point, 2 runs (24 atoms, 108 k-points, spin-polarised, light settings): 28 to 34 s each on 16 vCPUs (Intel Xeon).", "r²SCAN relaxation (12 atoms, 288 k-points, 4 steps): 8 s on 16 vCPUs (AMD EPYC).", "r²SCAN single point with band energies (12 atoms, 288 k-points, bands at 193 k-points): 15 s on 16 vCPUs (AMD EPYC).", "r²SCAN single point with density of states (12 atoms, 128 k-points, 1,024-point k-mesh for the density of states): 17 s on 16 vCPUs (Intel Xeon).", "r²SCAN+SOC single point with density of states (12 atoms, 128 k-points, 1,024-point k-mesh for the density of states): 87 s on 16 vCPUs (Intel Xeon).", "Together these used 70 vCPU-minutes."]}}